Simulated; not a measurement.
{"film": "amorphous In–Zn oxide (In:Zn = 5:1)", "defect": "one added H", "method": "Plane-wave PAW DFT in VASP 6.6.1, with the potentials In_d, Ga_d_GW, Zn, O and H, at 450 eV, in a periodic amorphous cell of about 72 metal atoms, made self-consistent at the one k-point (¼, ¼, ¼). Each run begins with a rough one in PBEsol, which in a charged cell gives a BRMIX warning, as it starts from neutral atoms. Every run is a single point at a structure that r²SCAN relaxed in our DFT code, in a cell that a learned potential had quenched. A defect's structure is a minimum from a search about one site. It needn't be the lowest there, nor its charge the stable one. The cell has one defect for about 100 O, and a uniform background cancels any charge. Its O are matched to the perfect film's by the least movement, which also names any vacant site, and a distance from the defect is from the nearest of that site and its H. The O K edge is the absorption of X-rays by one O's 1s electron, in the dipole approximation, as the mean of three polarisations. The cell is made self-consistent, without spin, with a whole 1s electron or half of one taken from that O and from the cell, in the meta-GGA r²SCAN or LAK. With that density held, the empty levels are found at four special k-points. A line's energy is its level, plus the cost in total energy of the whole hole in the same functional, plus one constant for each method, which puts crystalline ZnO's highest peak at 537.6 eV, the median of seven published spectra, which span 1.1 eV. Lines are Gaussians, 1 eV wide at half height, and there are no vibrations or excitations of a second electron. Everything is for 528 to 548 eV. The edge is where the cross-section first reaches 0.25 Mb, the mean energy is weighted by it, and a peak is a maximum that stands out by 3% of the highest. An initial-state shift is the depth of r²SCAN's 1s level with no hole, less the mean in the perfect cell. For that, the levels of the half of the atoms that lie furthest from the defect are aligned with the perfect cell's. The O is the hydroxyl's, or at a vacancy the one within 4 Å whose level the vacancy changes most, up or down. It's compared with the O at the same site of the perfect film. A film's spectrum would be the mean over all its O. The initial-state shifts aren't corrected for the charged defect's periodic images or background. In, Ga and Zn count as bonded to O within 2.65, 2.35 and 2.5 Å, and to H within 2.45, 2.2 and 2.25, and H to O within 1.3.", "film's_making": "The film is modelled by 7 cubic, periodic and stoichiometric cells of 174 atoms, with no surface and no hydrogen of their own. A learned potential cooled each from a melt, at 30 K/ps from 1,900 to 700 K, at no pressure. Most compositions were cooled more slowly, but those like this one then tend to crystallise. 1 more of this film's cells was dropped for beginning to crystallise. r²SCAN relaxed the cells to zero pressure, though a cube keeps a shear stress of about 1 GPa, and aged them: it put a vacancy (neutral, and +2) or a proton at each O, or a hydride beside each metal atom, relaxed, undid that and relaxed again, and kept any form that was over 0.04 eV lower with no O–O or metal–metal bond. A wider search can still find lower ones. A sputtered or ALD film isn't made so, and its structure may differ.", "known_errors": "At three sites in r²SCAN with a whole hole, a 3×3×3 mesh in place of the four k-points changed the cross-section by 1% on average, and moved the edge and peaks by at most 0.1 eV, though a faint peak can come or go. No larger cell was tried, and no second code has repeated a spectrum.", "lab_check": "Six measured peaks of crystalline β-Ga₂O₃, In₂O₃ and Mg(OH)₂ were compared with our nearest ones. On the scale that we had fixed beforehand, from the highest peaks of ZnO and MgO, r²SCAN's with a whole hole were 1.0 eV off on average, or 30% of the peaks' spacing, which misses our bar of 15%. That matched different peaks of MgO, so after seeing the spectra we set the scale here on ZnO alone. On it the miss is 0.5 eV (15%) with a whole hole in either functional, which is no fresh test. Half a hole does as well on the oxides, but gives no separate first peak in the hydroxide. The heights weren't checked, and we found no measured spectrum of a film like these or of a defect.", "series": "O K edges: added H atoms in amorphous In–Zn oxide (In:Zn = 5:1)", "cell": {"name": "cell 1, site 140", "atoms_with_no_defect": "In60 Zn12 O102", "side_Å": 13.3, "film's_density_g/cm³": 6.63}, "charge": "+1", "hydrogen_is": "a hydroxyl", "atoms_within_4_Å_of_the_defect_or_described_below,_by_their_numbers_in_this_cell,_xyz_in_Å": "H 174: 0.00 0.00 0.00; O 153: -0.59 -0.08 0.80; O 164: 1.18 0.19 -1.26; In 5: -2.00 1.60 0.61; In 37: 0.82 0.03 2.52; O 93: 2.12 -1.10 1.18; In 40: -2.05 -1.76 0.25; O 167: -1.57 1.72 -1.53; In 29: 2.74 0.64 -0.02; O 113: -1.47 -1.59 -1.83; In 27: 0.57 -1.38 -2.57; In 34: 0.62 1.91 -2.40; O 98: -0.51 2.98 1.27; O 135: -0.39 -3.14 0.89; O 140: 2.23 1.73 1.77; O 105: -3.45 -0.11 0.26; In 46: 1.77 -2.97 0.34; O 92: -0.14 0.41 -3.69; O 159: 1.28 -3.22 -1.73; O 107: -0.28 -1.40 3.60; In 19: -2.29 0.38 -3.17; O 118: -2.74 1.08 2.64; O 127: 1.53 3.45 -1.18", "O": "atom 153", "is": "a hydroxyl's O", "neighbours_(and_how_many_O_each_metal_has)": "In at 2.20 Å (6 O), In at 2.23 Å (6 O), In at 2.29 Å (6 O); H at 0.995 Å", "from_the_defect_Å": 1.0, "in_the_perfect_film": "In at 2.09 Å (6 O), In at 2.09 Å (6 O), In at 2.13 Å (6 O)", "moved_from_there_Å": 0.11, "initial-state_shift_in_r²SCAN_eV": 1.25, "of_which_the_change_from_the_perfect_film_eV": 1.75, "absorption_in_the_perfect_film": {"cross-section_in_Mb_at_every_0.5_eV_from_528_eV": {"r²SCAN, whole hole": "0.00 0.00 0.00 0.01 0.03 0.08 0.19 0.32 0.50 0.74 0.90 0.85 0.69 0.55 0.52 0.56 0.66 0.77 0.82 0.87 0.82 0.75 0.68 0.64 0.63 0.58 0.48 0.39 0.36 0.36 0.33 0.29 0.26 0.25 0.24 0.22 0.23 0.26 0.26 0.27 0.28", "r²SCAN, half a hole": "0.00 0.00 0.01 0.03 0.08 0.15 0.23 0.32 0.48 0.69 0.89 0.92 0.78 0.67 0.61 0.62 0.70 0.79 0.91 1.00 1.01 0.94 0.86 0.88 0.90 0.79 0.62 0.53 0.48 0.45 0.41 0.36 0.32 0.30 0.27 0.26 0.28 0.29 0.28 0.29 0.31", "LAK, whole hole": "0.00 0.00 0.00 0.01 0.03 0.09 0.19 0.31 0.49 0.71 0.87 0.84 0.70 0.57 0.54 0.56 0.65 0.76 0.82 0.85 0.80 0.71 0.64 0.60 0.60 0.56 0.47 0.39 0.36 0.35 0.32 0.28 0.25 0.24 0.23 0.22 0.23 0.26 0.26 0.26 0.28"}, "peaks_in_eV_(and_Mb)": {"r²SCAN, whole hole": "533.1 (0.91), 537.5 (0.87)", "r²SCAN, half a hole": "533.3 (0.94), 537.8 (1.01), 539.8 (0.90)", "LAK, whole hole": "533.1 (0.89), 537.4 (0.85)"}, "edge_eV": {"r²SCAN, whole hole": 531.25, "r²SCAN, half a hole": 531.14, "LAK, whole hole": 531.27}, "mean_energy_eV": {"r²SCAN, whole hole": 537.99, "r²SCAN, half a hole": 538.18, "LAK, whole hole": 537.96}}, "absorption_with_the_defect": {"cross-section_in_Mb_at_every_0.5_eV_from_528_eV": {"r²SCAN, whole hole": "0.00 0.00 0.00 0.00 0.00 0.00 0.00 0.00 0.01 0.04 0.13 0.27 0.47 0.70 0.84 0.78 0.65 0.67 0.86 1.06 1.24 1.34 1.41 1.38 1.10 0.84 0.72 0.64 0.56 0.48 0.39 0.30 0.25 0.24 0.22 0.21 0.21 0.22 0.22 0.23 0.23", "r²SCAN, half a hole": "0.00 0.00 0.00 0.00 0.00 0.00 0.00 0.01 0.04 0.09 0.17 0.27 0.43 0.63 0.80 0.80 0.66 0.56 0.54 0.61 0.76 0.87 1.12 1.60 1.71 1.45 1.31 1.21 1.04 0.82 0.59 0.45 0.37 0.30 0.27 0.26 0.27 0.27 0.26 0.26 0.28", "LAK, whole hole": "0.00 0.00 0.00 0.00 0.00 0.00 0.00 0.00 0.01 0.03 0.11 0.23 0.41 0.64 0.83 0.84 0.71 0.71 0.90 1.09 1.23 1.31 1.34 1.31 1.08 0.82 0.68 0.61 0.55 0.48 0.41 0.32 0.26 0.24 0.22 0.21 0.21 0.22 0.22 0.23 0.23"}, "peaks_in_eV_(and_Mb)": {"r²SCAN, whole hole": "535.1 (0.85), 539.2 (1.43)", "r²SCAN, half a hole": "535.2 (0.82), 539.8 (1.74)", "LAK, whole hole": "535.2 (0.86), 539.2 (1.35)"}, "edge_eV": {"r²SCAN, whole hole": 533.43, "r²SCAN, half a hole": 533.4, "LAK, whole hole": 533.55}, "mean_energy_eV": {"r²SCAN, whole hole": 539.13, "r²SCAN, half a hole": 539.77, "LAK, whole hole": 539.15}}, "change_from_the_perfect_film_eV": {"edge": {"r²SCAN, whole hole": 2.18, "r²SCAN, half a hole": 2.25, "LAK, whole hole": 2.28}, "mean energy": {"r²SCAN, whole hole": 1.14, "r²SCAN, half a hole": 1.6, "LAK, whole hole": 1.19}}, "run_times": ["r²SCAN ground state, with core levels and field gradients, in VASP, 2 runs (174 to 175 atoms): 613 to 740 s each on 16 vCPUs (AMD EPYC).", "r²SCAN single point with a core hole, and its absorption at that density, in VASP, 2 runs (174 to 175 atoms): 2,295 to 2,505 s each on 16 vCPUs (AMD EPYC, Intel Xeon).", "r²SCAN single point with half a core hole, and its absorption at that density, in VASP, 2 runs (174 to 175 atoms): 1,662 to 1,965 s each on 16 vCPUs (Intel Xeon).", "LAK single point with a core hole, and its absorption at that density, in VASP, 2 runs (174 to 175 atoms): 2,257 to 2,775 s each on 16 vCPUs (AMD EPYC).", "LAK ground state, with core levels and field gradients, in VASP, 2 runs (174 to 175 atoms): 927 to 945 s each on 16 vCPUs (AMD EPYC, Intel Xeon)."]}